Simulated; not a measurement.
{"formula": "Ba2InO3F", "space_group": "P4/nmm", "property": "point defect", "of": {"defect": "O vacancy", "site": ["O", "4f", 0.75, 0.25, 0.2591]}, "method": {"name": "DD-RSH-CAM supercell at one k-point, with the atoms held where r²SCAN left them after a search in PBEsol, and corrected for its size", "program": "VASP 6.6.1, with our DFT code for the band gap and the permittivities, and pydefect 0.10.1 for the correction", "known_error": "Seven anion vacancies' levels were 0.2 eV from measured ones on average."}, "notes": ["The remaining notes are on the crystal's structure and ground state.", "The gap in r²SCAN is typically 20 to 30% too narrow, by our tests."], "caution": "Some of these results are doubtful; see the notes after them.", "structure": {"origin_choice": 2, "cell": {"a": 4.178, "c": 13.923}, "sites": [["Ba", "2c", 0.25, 0.25, 0.1021], ["Ba", "2c", 0.25, 0.25, 0.3801], ["In", "2c", 0.25, 0.25, 0.7663], ["O", "2c", 0.25, 0.25, 0.9179], ["O", "4f", 0.75, 0.25, 0.2591], ["F", "2c", 0.25, 0.25, 0.5743]], "relaxed_in": "r²SCAN", "starting_structure": "a calculated one from the Materials Project"}, "values": {"host_band_gap_eV": 5.1, "stable_charges": [2, 1, 0], "further_charges_may_be_stable": true, "transition_levels": [{"charges": "+2/+1", "above_valence_band_eV": 2.91, "below_conduction_band_eV": 2.2}, {"charges": "+1/0", "above_valence_band_eV": 3.12, "below_conduction_band_eV": 1.98}]}, "ground_state": {"method": "r²SCAN", "program": "our DFT code", "energy_above_hull_meV_per_atom": 0, "magnetic_order": "none"}, "notes_on_the_results": {"notes": ["Charges from +2 to 0 were calculated, in a supercell of 112 atoms whose images lie 11.8 Å apart. There, at one mean-value k-point, away from Γ, VASP relaxed eight defect structures with PBEsol, and then, with r²SCAN, the best at each charge that the defect held. A relaxation stops, often at its first step in the second functional, once it is predicted to gain under 4 meV more in the first or 8 meV in the second, and that gain is counted. One that runs out of steps may have up to 50 meV left. The size correction (after Kumagai and Oba) uses a static permittivity of 15 to 23 by axis. Of two sites it is on the one that is lowest at a charge of +2, by 0.09 eV in PBEsol. Its other charges were started only there, and on another site its levels may differ.", "VASP then ran DD-RSH-CAM on three of the defect's structures and on the perfect cell, with the atoms held. Those are the states that were stable in r²SCAN or might become so, and the hybrid hasn't tested any other charge. The valence-band top is the perfect cell's highest level, moved by r²SCAN's step from its k-point to the true top, and the gap of 5.1 eV is DD-RSH-CAM's by our DFT code. DD-RSH-CAM's share of exact exchange falls from 100% at short range to 28% at long range, which is the inverse of the crystal's electronic permittivity, and is half way between at 0.4 Å.", "As the Fermi level rises through the gap, the defect's charge goes from +2 to +1, then 0. (+2/+1) lies 2.91 eV above the valence-band top and 2.20 eV below the conduction-band bottom. (+1/0) lies 3.12 eV above the valence-band top and 1.98 eV below the conduction-band bottom. No negative state was found to be stable in the gap.", "Counting from the valence-band top, the study from r²SCAN's energies, in HSE06's gap of 3.6 eV, has (+2/+1) at 1.85 eV; (+1/0) at 2.05 eV. That puts (+2/+1) 1.77 eV and (+1/0) 1.57 eV below HSE06's conduction-band bottom.", "At a charge of +2, its 2 nearest In (at first 2.12 Å away) move about 0.1 Å outwards. At a charge of +1, with one unpaired electron and 76% of the atoms' spin on two In and six O, its 2 nearest In (at first 2.12 Å away) move about 0.05 Å inwards. At a charge of 0, its 2 nearest In (at first 2.12 Å away) move about 0.25 Å inwards.", "No run was made at a negative charge, since the search stops where PBEsol shows no level of the defect's own for more electrons, so such a state isn't ruled out.", "The charge +1 is stable by only 0.10 eV, which is within this method's error, so it may not be stable at all. In our tests on nine oxides of Zn, Cd or main-group metals, DD-RSH-CAM's gap was always wider than the measured one, by 0.7 eV on average. So this gap may be too wide, and levels may lie nearer one edge or both than is given."]}, "run_times": {"this_property": ["Our DFT code, r²SCAN DFPT permittivity and Born charges with their ground state (14 atoms, 36 k-points, further k-points of its own for the field's response): 9 s on 16 vCPUs (AMD EPYC).", "Our DFT code, RPA@r²SCAN dielectric matrix at one q-point with its ground state (14 atoms, 4 k-points, 1,014 empty bands, 150 eV screening cutoff): 24 s on 16 vCPUs (AMD EPYC).", "Our DFT code, DD-RSH-CAM single point (14 atoms, 36 k-points): 41 s on 16 vCPUs (AMD EPYC).", "Our DFT code, DD-RSH-CAM's screened stand-in single point with band energies (14 atoms, 36 k-points, bands at 1 k-point): 51 s on 16 vCPUs (AMD EPYC).", "Our DFT code, r²SCAN single point (14 atoms, 36 k-points): 6 s on 4 vCPUs (AMD EPYC).", "Our DFT code, HSE06 single point with band energies (14 atoms, 36 k-points, bands at 1 k-point): 43 s on 16 vCPUs (AMD EPYC).", "Our DFT code, r²SCAN single point with band energies (14 atoms, 147 k-points, bands at 4 k-points): 11 s on 4 vCPUs (AMD EPYC).", "Our DFT code, r²SCAN DFPT Γ-point phonons, permittivity and Born charges with their ground state (14 atoms, 36 k-points, further k-points of its own for the field's response): 23 s on 16 vCPUs (AMD EPYC).", "pydefect, finite-size charge corrections, 9 runs: 2 to 4 s each on 4 vCPUs, summing to 23 s.", "Its runs, timed or not, include those on the perfect crystal, and the semilocal search for the defect's structures."]}}